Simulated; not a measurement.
{"conductor": "PdSi (MnP type)", "space_group": "Pnma (62)", "shape": "a free-standing (010) film", "atoms_in_the_bare_cut's_repeat": "Pd8Si8", "nominal_thickness_nm_at_r²SCAN's_lattice": 0.69, "series": ["The (010) films of PdSi (MnP type)", "Conductors' bare films of about 0.7 nm in thickness"], "about": "The ballistic conductance counts the channels that are open along the current, with the atoms at rest. It's the most that this perfect periodic structure could pass, with ideal contacts, and isn't a resistivity: a real line conducts far less once it's longer than a mean free path, and roughness can scatter its surface's states most.", "method": "Plane-wave PAW DFT in VASP, in r²SCAN, PBEsol, RPBE and PBEsol+SOC, at 450 eV, with the datasets Si and Pd, about 15 Å of vacuum and no dipole correction. The structure is r²SCAN's, and in PBEsol and RPBE it's scaled evenly to that method's own bulk volume, without being relaxed again. PBEsol+SOC adds spin–orbit coupling to PBEsol's converged potential, without further self-consistency. The self-consistent run, which gives the work function, has a Gaussian smearing of 0.06 eV, and k-points that span 60 Å or more. In its fixed potential we took the bands and their slopes at 592 k-points in r²SCAN, on a mesh that is 3 times as fine near the Fermi level. Our own script then continued each level linearly across its cell of that mesh, found the chemical potential at 300 K, and averaged the number of open channels over the electrons' energies. The bulk's values are calculated likewise, along the same direction. The nominal thickness is that of a layer that holds the conductor's atoms at the bulk's mean volume for an atom. The excess energy is at 0 K, over as much of the bulk crystal as its atoms make. 1 fΩ m² is 10⁻¹⁵ Ω m², and one quantum is 77.5 µS.", "structure_found_by": "It's a flat cut through the crystal. It keeps r²SCAN's bulk lattice along its plane, in the shortest repeat. PBEsol relaxed all its atoms, both as cut and from a shaken start with no symmetry. The shaken one ended no lower, to within 6 meV, so r²SCAN then relaxed the other. Longer repeats and other packings weren't searched, so it needn't be the lowest form, and a real film might reconstruct or break up. r²SCAN's relaxation has 0.1 eV of smearing, and k-points that span 40 Å or more. With those it also tried a start with parallel moments and one with mixed signs. No moment of 0.1 μB stayed that lowers the cell by 3 meV, so the final runs start with no spin.", "tests": "Our sums gave free electrons' exact conductance within 1% in one, two and three dimensions, but they can miscount at a node or a small gap, usually upwards, unless the mesh there is very fine. Several metals' bulk conductances are within about 1% of those that a second code, our DFT code, gave by another method, and CoSi's and CuAl2's within 3%. A finer mesh moved most tested bulks' by at most about 1%. In seven films, of Cu, Ru, Mo, NiAl, MoP, CoSi and NbAs, a cutoff of 600 eV, 5 Å more vacuum, denser k-points or a finer mesh for the bands moved r²SCAN's conductance by at most 1.1%, its excess energy by 0.4% and its work function by 0.03 eV (0.7%). ", "lab_check": "The conductance hasn't been checked against measurements. The work functions missed our check, on 24 clean faces of ten elements, in films of 1.5 nm or more, against Derry, Kern and Worth's recommended values (as arXiv:1902.07811 quotes them). On average r²SCAN's were 0.28 eV (5.9%) off, PBEsol's 0.20 eV (4.2%) and RPBE's 0.41 eV (8.7%), mostly too low, where our mark was 5%. Their changes between faces were 38 to 43% off, against a mark of 35%, though about 89% had the right sign.", "results": {"r²SCAN": {"ballistic_conductance_along": {"[100]": {"in_quanta_of_2e2_over_h_per_nm_of_width": 5.1, "per_area_of_the_cross_section_per_fOhm_m2": 0.573, "the_bulk's_per_fOhm_m2": 0.605, "over_the_bulk's": 0.947, "quanta_with_the_chemical_potential_shifted_by_eV": {"-0.2": 4.46, "-0.1": 4.9, "+0.1": 4.98, "+0.2": 4.83}, "conductivity_over_the_bulk's_if_all_states_had_one_lifetime": 0.684}, "[001]": {"in_quanta_of_2e2_over_h_per_nm_of_width": 3.36, "per_area_of_the_cross_section_per_fOhm_m2": 0.377, "the_bulk's_per_fOhm_m2": 0.457, "over_the_bulk's": 0.825, "quanta_with_the_chemical_potential_shifted_by_eV": {"-0.2": 3.13, "-0.1": 3.43, "+0.1": 3.3, "+0.2": 3.51}, "conductivity_over_the_bulk's_if_all_states_had_one_lifetime": 0.574}}, "density_of_states_at_the_chemical_potential_per_eV_and_atom_of_the_conductor": 0.288, "the_bulk's_density_of_states": 0.25, "work_function_eV": 4.66, "excess_energy_eV_per_atom": 0.386, "excess_energy_per_nominal_surface_J_m2": 1.44}, "PBEsol": {"lengths_scaled_by": 0.9943, "ballistic_conductance_along": {"[100]": {"in_quanta_of_2e2_over_h_per_nm_of_width": 5.15, "per_area_of_the_cross_section_per_fOhm_m2": 0.582, "the_bulk's_per_fOhm_m2": 0.604, "over_the_bulk's": 0.963, "quanta_with_the_chemical_potential_shifted_by_eV": {"-0.2": 4.52, "-0.1": 5.09, "+0.1": 5.0, "+0.2": 4.78}, "conductivity_over_the_bulk's_if_all_states_had_one_lifetime": 0.715}, "[001]": {"in_quanta_of_2e2_over_h_per_nm_of_width": 3.4, "per_area_of_the_cross_section_per_fOhm_m2": 0.384, "the_bulk's_per_fOhm_m2": 0.463, "over_the_bulk's": 0.828, "quanta_with_the_chemical_potential_shifted_by_eV": {"-0.2": 3.07, "-0.1": 3.44, "+0.1": 3.41, "+0.2": 3.6}, "conductivity_over_the_bulk's_if_all_states_had_one_lifetime": 0.572}}, "density_of_states_at_the_chemical_potential_per_eV_and_atom_of_the_conductor": 0.296, "the_bulk's_density_of_states": 0.26, "work_function_eV": 4.69, "excess_energy_eV_per_atom": 0.421, "excess_energy_per_nominal_surface_J_m2": 1.59}, "RPBE": {"lengths_scaled_by": 1.0116, "ballistic_conductance_along": {"[100]": {"in_quanta_of_2e2_over_h_per_nm_of_width": 5.04, "per_area_of_the_cross_section_per_fOhm_m2": 0.56, "the_bulk's_per_fOhm_m2": 0.581, "over_the_bulk's": 0.964, "quanta_with_the_chemical_potential_shifted_by_eV": {"-0.2": 4.39, "-0.1": 4.72, "+0.1": 4.93, "+0.2": 4.8}, "conductivity_over_the_bulk's_if_all_states_had_one_lifetime": 0.705}, "[001]": {"in_quanta_of_2e2_over_h_per_nm_of_width": 3.35, "per_area_of_the_cross_section_per_fOhm_m2": 0.372, "the_bulk's_per_fOhm_m2": 0.442, "over_the_bulk's": 0.843, "quanta_with_the_chemical_potential_shifted_by_eV": {"-0.2": 3.08, "-0.1": 3.36, "+0.1": 3.32, "+0.2": 3.63}, "conductivity_over_the_bulk's_if_all_states_had_one_lifetime": 0.606}}, "density_of_states_at_the_chemical_potential_per_eV_and_atom_of_the_conductor": 0.319, "the_bulk's_density_of_states": 0.273, "work_function_eV": 4.48, "excess_energy_eV_per_atom": 0.308, "excess_energy_per_nominal_surface_J_m2": 1.13}, "PBEsol+SOC": {"lengths_scaled_by": 0.9943, "ballistic_conductance_along": {"[100]": {"in_quanta_of_2e2_over_h_per_nm_of_width": 5.13, "per_area_of_the_cross_section_per_fOhm_m2": 0.58, "the_bulk's_per_fOhm_m2": 0.601, "over_the_bulk's": 0.964, "quanta_with_the_chemical_potential_shifted_by_eV": {"-0.2": 4.45, "-0.1": 5.07, "+0.1": 4.89, "+0.2": 4.69}, "conductivity_over_the_bulk's_if_all_states_had_one_lifetime": 0.711}, "[001]": {"in_quanta_of_2e2_over_h_per_nm_of_width": 3.37, "per_area_of_the_cross_section_per_fOhm_m2": 0.381, "the_bulk's_per_fOhm_m2": 0.462, "over_the_bulk's": 0.824, "quanta_with_the_chemical_potential_shifted_by_eV": {"-0.2": 2.9, "-0.1": 3.4, "+0.1": 3.29, "+0.2": 3.5}, "conductivity_over_the_bulk's_if_all_states_had_one_lifetime": 0.562}}, "density_of_states_at_the_chemical_potential_per_eV_and_atom_of_the_conductor": 0.298, "the_bulk's_density_of_states": 0.261}}, "agreement_on_the_conductance_per_area": {"[100]": {"range_across_methods_as_percent_of_their_mean": 4, "it_is": "below the bulk's in every method"}, "[001]": {"range_across_methods_as_percent_of_their_mean": 3, "it_is": "below the bulk's in every method"}}, "inside_the_film": {"about": "In r²SCAN. The shares of the conductance along [100] weigh each state by its projections on the atoms' spheres, which favour d orbitals.", "layers": 4, "spacings_of_the_top_layers_in_the_bulk_and_here_A": [[1.725, 1.546], [1.725, 1.733], [1.725, 1.546]], "percent_of_the_conductance_by_layer_from_the_top": [["Pd2Si2", 28.1], ["Pd2Si2", 21.9], ["Pd2Si2", 21.9], ["Pd2Si2", 28.1]]}, "structure_in_r²SCAN": {"repeat_A": [[5.5894, 0.0, 0.0], [0.0, 6.1375, 0.0]], "currents'_directions": {"[100]": [1.0, 0.0, 0.0], "[001]": [0.0, -1.0, 0.0]}, "atoms_A": [["Pd", 2.741, 1.896, 7.713], ["Pd", 5.536, 1.172, 7.713], ["Si", 1.804, -0.33, 7.662], ["Si", 4.599, -2.738, 7.662], ["Pd", 2.812, -1.872, 9.27], ["Pd", 5.606, -1.197, 9.27], ["Si", 3.8, 0.408, 9.197], ["Si", 1.005, -3.477, 9.197], ["Pd", 2.778, 1.872, 10.93], ["Pd", 5.573, 1.197, 10.93], ["Si", 1.789, -0.408, 11.003], ["Si", 4.584, -2.66, 11.003], ["Pd", 2.848, -1.896, 12.487], ["Pd", 5.643, -1.172, 12.487], ["Si", 3.786, 0.33, 12.538], ["Si", 0.991, -3.399, 12.538]]}, "run_times": ["r²SCAN relaxation of a bulk crystal, in VASP, 2 runs (8 atoms): 133 to 293 s each on 16 vCPUs (AMD EPYC).", "r²SCAN bands of a bulk crystal, in VASP (8 atoms): 978 s on 32 vCPUs (AMD EPYC).", "PBEsol relaxation of a bulk crystal, in VASP, 2 runs (8 atoms): 43 to 218 s each on 16 vCPUs (Intel Xeon).", "PBEsol bands of a bulk crystal, in VASP (8 atoms): 445 s on 32 vCPUs (AMD EPYC).", "RPBE relaxation of a bulk crystal, in VASP, 2 runs (8 atoms): 90 to 262 s each on 16 vCPUs (AMD EPYC, Intel Xeon).", "RPBE bands of a bulk crystal, in VASP (8 atoms): 380 s on 32 vCPUs (AMD EPYC).", "PBEsol bands with spin–orbit coupling of a bulk crystal, in VASP (8 atoms): 1,431 s on 32 vCPUs (AMD EPYC).", "PBEsol relaxation of a film, in VASP, 2 runs (16 atoms): 283 to 666 s each on 16 vCPUs (AMD EPYC).", "r²SCAN relaxation of a film, in VASP (16 atoms): 571 s on 16 vCPUs (Intel Xeon).", "r²SCAN single point of a film, in VASP, 2 runs (16 atoms): 818 to 1,056 s each on 16 vCPUs (AMD EPYC, Intel Xeon).", "r²SCAN bands of a film, in VASP (16 atoms): 7,158 s on 16 vCPUs (Intel Xeon).", "r²SCAN single point of a bulk crystal, in VASP (8 atoms): 661 s on 16 vCPUs (AMD EPYC).", "PBEsol bands of a film, in VASP (16 atoms): 9,203 s on 16 vCPUs (Intel Xeon).", "PBEsol single point of a bulk crystal, in VASP (8 atoms): 133 s on 16 vCPUs (AMD EPYC).", "RPBE bands of a film, in VASP (16 atoms): 4,019 s on 16 vCPUs (Intel Xeon).", "RPBE single point of a bulk crystal, in VASP (8 atoms): 203 s on 16 vCPUs (Intel Xeon).", "PBEsol bands with spin–orbit coupling of a film, in VASP (16 atoms): 20,119 s on 16 vCPUs (AMD EPYC)."]}